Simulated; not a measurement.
{"formula": "Ca2Al(SO4)2ClF2·4H2O", "space_group": "I4/m", "property": "surface energy and band edges", "of": {"face": "(1 0 1)", "termination": "half a plane of Cl, with H at 0.62 Å beneath it as cut"}, "method": {"name": "r²SCAN on a slab, with HSE06 for the band edges that are marked so", "program": "dft", "known_error": "In our tests on ten faces, ionisation energies were on average 0.4 eV off in HSE06 and 0.8 in r²SCAN, and up to 1.1 and 1.7 too low (MgO), and seven faces' affinities 0.3 and 0.4 eV off on average, and up to 0.9 and 1.2; the surface energy is untested."}, "notes": ["The band edges are the crystal's own, and leave out the face's states in the gap.", "The cut leaves half of one plane on each side, and a face that ends in a whole plane can have very different values.", "The cut breaks 3.9 Ca–O (2.36 Å) and 2.0 Ca–Cl (2.66 Å) bonds per nm², besides 3.9 H···O (1.83 Å) hydrogen bonds, for the two new faces together.", "The slab is bare and stoichiometric. A learned potential (PET-OMat) chose its cut and starting positions, from which r²SCAN relaxed it, with its middle held. A reconstruction may have been missed.", "The remaining notes are on the crystal's structure and ground state.", "The gap in r²SCAN is typically 20 to 30% too narrow, by our tests."], "caution": "Some of these results are doubtful; see the notes after them.", "values": {"surface_energy_J_per_m2": 0.41, "ionisation_energy_eV": 7.79, "electron_affinity_eV": 1.48, "ionisation_energy_hse06_eV": 8.44, "electron_affinity_hse06_eV": 1.17, "gap_at_face_eV": 5.61, "filled_surface_states_above_valence_top_eV": 0.59, "empty_surface_states_below_conduction_bottom_eV": 0.11, "tensile_surface_stress_averaged_over_directions_N_per_m": 0.6, "outer_atoms_move_out_from_slab_middle_A": {"Cl": -0.1}}, "structure": {"cell": {"a": 6.842, "c": 13.266}, "sites": [["Ca", "4e", 0, 0, 0.2997], ["Al", "2a", 0, 0, 0], ["H", "16i", 0.1062, 0.3371, 0.0601], ["S", "4d", 0, 0.5, 0.25], ["Cl", "2b", 0, 0, 0.5], ["O", "8h", 0.0502, 0.2759, 0], ["O", "16i", 0.067, 0.6631, 0.3148], ["F", "4e", 0, 0, 0.1323]], "relaxed_in": "r²SCAN", "starting_structure": "a measured one from the Crystallography Open Database", "slab": {"atoms": 168, "thickness_A": 18.2, "surface_cell": {"a": 8.21, "b": 12.69, "gamma": 101.4}}}, "ground_state": {"method": "r²SCAN", "program": "dft", "energy_above_hull_meV_per_atom": 2, "magnetic_order": "none"}, "notes_on_the_results": {"notes": ["Relaxing moves H atoms by up to 1.7 Å, so the values are of a face that has rearranged, and may no longer end as it was cut.", "The gap is wider than any in our tests, so the band edges may be off by more than in those."]}, "run_times": {"this_property": ["The learned potential PET-OMat, first guess at the structure, which DFT may not use (28 atoms): 14 s on 4 vCPUs (Intel Xeon).", "The learned potential PET-OMat, screening and relaxations of candidate slabs, 4 runs: from 5.7 min (at most 128 atoms, 1 face) to 16 min (at most 128 atoms, 9 faces) on 16 vCPUs (AMD EPYC), summing to 41 min.", "r²SCAN single point, 12 runs: from 12 s (84 atoms, 2 k-points, cell with vacuum) to 49 s (168 atoms, 6 k-points, cell with vacuum) on 16 vCPUs, summing to 5.5 min.", "r²SCAN single point, 4 runs: from 8 s (28 atoms, 48 k-points) to 18 s (56 atoms, 9 k-points, cell with vacuum) on 4 vCPUs (AMD EPYC), summing to 51 s.", "r²SCAN relaxation in a fixed cell, 8 runs (cell with vacuum): from 26 s (56 atoms, 9 k-points, 6 steps) to 2.4 min (140 atoms, 6 k-points, 9 steps) on 16 vCPUs, summing to 11 min.", "r²SCAN single point with band energies, 4 runs (cell with vacuum): from 46 s (84 atoms, 9 k-points, bands at 11 k-points) to 2.2 min (140 atoms, 6 k-points, bands at 14 k-points) on 16 vCPUs, summing to 7.3 min.", "r²SCAN single point with band energies, 2 runs (28 atoms, bands at 1 k-point): 5 s (16 k-points) and 5 s (3×3×3 k-mesh) on 4 vCPUs (AMD EPYC).", "HSE06 single point, 5 runs: from 17 s (28 atoms, 16 k-points) to 64 s (84 atoms, 2 k-points, cell with vacuum) on 16 vCPUs, summing to 3.5 min.", "Together these used 18 vCPU-hours.", "These runs were for 4 cuts of its faces together."]}}